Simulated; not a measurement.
{"formula": "Sr2MgGa2", "space_group": "P4/mbm", "property": "Bader charges", "method": {"name": "r²SCAN, with Bader's analysis of the density", "program": "our DFT code", "known_error": "In our tests on over 100 crystals, our DFT code's and VASP's mean charges of an element differed by 0.01 e in the median, and by about 0.3 e at most, in perchlorates, where our DFT code's match a calculation with all the electrons."}, "notes": ["A Bader charge is not an oxidation state: in a salt it's usually smaller, and in an alloy it also counts how the atoms share the space.", "Our own script averages the atoms' charges, and gives any maximum of the density on a bond between two like atoms of a non-metal or metalloid to those atoms.", "Electrons between the atoms, as in an electride, count as an atom's unless the density has a maximum there."], "values": {"mean_charges_e": {"Sr": 1.28, "Mg": 0.61, "Ga": -1.59}, "mean_basin_volumes_Å3": {"Sr": 22.1, "Mg": 22.6, "Ga": 40.3}}, "structure": {"cell": {"a": 7.814, "c": 4.822}, "sites": [["Sr", "4g", 0.1786, 0.6786, 0], ["Mg", "2b", 0, 0, 0.5], ["Ga", "4h", 0.3836, 0.8836, 0.5]], "relaxed_in": "r²SCAN", "starting_structure": "a calculated one from the Alexandria database"}, "ground_state": {"method": "r²SCAN", "program": "our DFT code", "energy_above_hull_meV_per_atom": 112, "magnetic_order": "none"}, "notes_on_the_results": {"notes": ["The remaining notes are on the crystal's structure and ground state.", "Another structure of this formula, one from Alexandria in space group C2/m, lies 71 meV per atom below the crystal."]}, "run_times": {"this_property": ["Our DFT code, r²SCAN single point with Bader charges (10 atoms, 300 k-points): 42 s on 4 vCPUs (Intel Xeon)."]}}